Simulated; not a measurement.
{"title": "Diffusion of Ta through Re, by vacancies", "series": ["Guests in Re, on the host's site", "Ta in elemental metals, on the host's site"], "method": "Plane-wave PAW DFT in our DFT code, in a neutral periodic cell of the ideal crystal, of fixed size, at 0 K, with no zero-point energy or spin–orbit coupling. The learned potential PET-OMat-S 1.0 proposed starting structures, and gives none of the values. r²SCAN relaxed them with quicker settings: a 2×2×2 k-mesh, a smearing of 0.2 eV, coarser grids, larger cores for a host's late metals, and plane waves that fade out around 390 eV. r²SCAN's energies are single points at those structures, on a 6×6×5 mesh (interpolated from a coarser one) with that cutoff at 450 eV and a search for lower electronic and magnetic states, and are extrapolated from a smearing of 0.1 eV to none. PBEsol, RPBE and optB86b-vdW gave single points on the coarse mesh, with spin only where r²SCAN has moments and with those structures stretched to each one's own lattice, and take r²SCAN's correction for the mesh. Tantalum has 13 valence electrons.", "search": "The potential found 7 forms and tried 36 paths between them. r²SCAN then made 8 relaxations, screened the saddles that could matter by single points, and made 8 climbing-image elastic bands, from bent starts. No saddle's vibrations were calculated. The search allows one vacancy, within 5.0 Å of the guest, and at most one host atom on a wrong site, so it leaves out clusters of vacancies. This is diffusion through the perfect lattice, while in a real film grain boundaries are often much faster.", "definitions": "The migration barrier is the highest saddle of the lowest path found on which the guest can travel without end, over the defect's lowest form. The pair has to travel as a whole, so the vacancy must also get round the guest, or leave it and come back. A binding energy is positive where the two attract. The activation energies are the highest saddle over the lone guest on its site, with and without the cost of making the vacancy, and hold at low temperature while few guests are paired. But where a vacancy costs less than the binding energy, most guests on these sites are paired in equilibrium, so the one with equilibrium vacancies counts from the pair, and equals the migration barrier. Clusters aren't allowed for. A guest that prefers another sort of site has to pay that difference too. A removed host atom joins the host. A relaxation volume is by how much the defect would swell the crystal at a fixed shape (which the bulk modulus also assumes), and directions are on the conventional cell's three axes.", "known_errors": "Against measurements, the main method's activation energies were 7% off on average (0.23 eV, and at worst 32% too low, for Pt in Pt) for self-diffusion in 9 metals, and 6% off on average (0.22 eV, and at worst 17% too high, for Al in Zr) for 14 solutes in Ni, W, Ti and Zr. Differences between guests in one host were off by 0.28 eV, which is 74% of their mean size, and 10 of the 11 over 0.3 eV had the right sign. That misses our mark for the differences. The barrier wasn't checked apart from the other terms. In tests, a final mesh 1.6 times as dense moved 9 barriers by 0.01 eV on average (0.4% of their size, and 0.03 eV at most), and 21 vacancies' formation energies by 0.03 eV on average (1.4% of their size, and 0.13 eV at most). Cells of twice the size moved 14 barriers by 0.09 eV on average (3.0% of their size, and 0.39 eV at most), and 12 vacancies' formation energies by 0.07 eV on average (2.3% of their size, and 0.29 eV at most). VASP in our DFT code's place moved 7 barriers by 0.01 eV on average (0.3% of their size, and 0.02 eV at most), and 4 vacancies' formation energies by 0.01 eV on average (0.3% of their size, and 0.02 eV at most). The search can miss a lower path or form. Of 53 routes that a test searched again, twice as hard and with other potentials, 4 ended with a saddle or a resting form over 0.1 eV lower, and 2 with one that much higher, by up to 23% of the barrier. Binding energies are less sure in proportion. The denser mesh moved 7 of them by 0.03 eV on average (9% of their size, and 0.06 eV at most), and the larger cells moved 10 by 0.04 eV (10%, and 0.14 eV at most).", "host": {"name": "Re", "structure": "hexagonal close-packed", "space_group": "P6_3/mmc (194)", "r²SCAN lattice constants, Å": [2.759, 2.759, 4.46], "r²SCAN bulk modulus, GPa": 387, "supercell": "96 sites, at least 11.04 Å from their images"}, "values": {"migration barrier, eV": {"r²SCAN": 1.69, "PBEsol": 1.78, "RPBE": 1.62, "optB86b-vdW": 1.72}, "vacancy's formation energy, eV": {"r²SCAN": 3.25, "PBEsol": 3.49, "RPBE": 3.13, "optB86b-vdW": 3.33}, "activation energy with equilibrium vacancies, eV": {"r²SCAN": 4.65, "PBEsol": 4.98, "RPBE": 4.48, "optB86b-vdW": 4.79}, "binding energy of the lowest pair, eV": {"r²SCAN": 0.29, "PBEsol": 0.29, "RPBE": 0.27, "optB86b-vdW": 0.26}, "activation energy at a fixed concentration of vacancies, eV": {"r²SCAN": 1.4, "PBEsol": 1.49, "RPBE": 1.35, "optB86b-vdW": 1.46}, "r²SCAN binding energy of a pair 4.77 Å apart, partly with the quicker settings, eV": 0.06, "the path's highest hop that moves the guest": {"in which": "the guest moves 2.33 Å", "its top over the lowest pair, eV": {"r²SCAN": 0.44, "PBEsol": 0.56, "RPBE": 0.48, "optB86b-vdW": 0.57}}, "directions": "That barrier is for travel within the (0 0 1) plane or any equivalent. A vacancy that goes further than 5.0 Å from the guest wasn't tried, and might open more directions at that barrier.", "migration barrier in all three dimensions (an upper bound), eV": {"r²SCAN": 1.77, "PBEsol": 1.89, "RPBE": 1.73, "optB86b-vdW": 1.82}, "agreement": "r²SCAN, PBEsol, RPBE and optB86b-vdW put the migration barrier from 1.62 to 1.78 eV, a spread of 9% of r²SCAN's value."}, "rates": {"about": "Each is log₁₀ of a rate in s⁻¹, as ν exp(−E/kT) with that functional's energy. ν is 2.6 THz, the frequency in a sine-shaped well of the limiting hop's r²SCAN height, length and mass. That leaves out the entropy and the number of equivalent hops, which can add two or more decades, and an error of 0.1 eV is 0.75 decades at 400 °C.", "one pair's passages over the highest saddle": {"100 °C": {"r²SCAN": -10.4, "PBEsol": -11.6, "RPBE": -9.5, "optB86b-vdW": -10.8}, "400 °C": {"r²SCAN": -0.2, "PBEsol": -0.9, "RPBE": 0.3, "optB86b-vdW": -0.5}, "800 °C": {"r²SCAN": 4.5, "PBEsol": 4.1, "RPBE": 4.8, "optB86b-vdW": 4.3}}, "one guest atom's, with equilibrium vacancies": {"100 °C": {"r²SCAN": -50.4, "PBEsol": -54.8, "RPBE": -48.1, "optB86b-vdW": -52.3}, "400 °C": {"r²SCAN": -22.4, "PBEsol": -24.9, "RPBE": -21.1, "optB86b-vdW": -23.5}, "800 °C": {"r²SCAN": -9.4, "PBEsol": -11.0, "RPBE": -8.6, "optB86b-vdW": -10.1}}}, "the lowest form, in r²SCAN": {"form": "The guest is on a site of Re, 0.21 Å from its centre. Empty site: Re (2.5 Å from the guest).", "guest's nearest atoms' distances, Å": {"Re": [2.72, 2.72, 2.74, 2.74, 2.79, 2.79, 2.87, 2.87, 2.9, 2.92, 2.92]}, "guest's Bader charge, e": 1.19, "guest's Bader volume, Å³": 13.5, "guest's moment, μB": 0.0, "relaxation volume, Å³": -1.4, "atoms around the guest (x y z from it, Å)": "Re 2.72 0.04 -0.16; Re 1.32 -2.38 -0.16; Re -0.16 1.67 2.16; Re -1.53 -0.70 2.16; Re 1.27 2.47 -0.16; Re -1.51 -2.34 -0.16; Re -1.48 2.45 -0.16; Re -2.87 0.06 -0.16; Re 1.27 -0.74 -2.50; Re -0.11 1.65 -2.40; Re -1.49 -0.73 -2.40"}, "the highest saddle, in r²SCAN": {"on a hop in which": "an atom of Re moves 2.61 Å", "that atom's nearest atoms' distances, Å": {"Re": [2.52, 2.52, 2.54, 2.54, 3.0, 3.0, 3.04, 3.05]}, "guest's nearest atoms' distances, Å": {"Re": [2.71, 2.72, 2.78, 2.79, 2.79, 2.8, 2.86, 2.87, 2.88, 2.88, 2.88, 3.31]}, "guest's Bader charge, e": 1.2, "guest's Bader volume, Å³": 13.1, "guest's moment, μB": 0.0, "relaxation volume, Å³": 0.2, "atoms around the guest (x y z from it, Å)": "Re -1.34 -2.35 -0.07; Re -2.71 0.04 -0.07; Re 1.61 -0.72 2.14; Re 1.49 -2.36 -0.06; Re 0.17 1.78 2.15; Re -1.30 2.48 -0.06; Re -1.32 -0.74 -2.43; Re 1.47 -0.74 -2.35; Re 2.87 0.08 -0.10; Re 0.08 1.67 -2.34; Re 1.49 2.46 -0.11; Re -0.64 -0.35 3.23"}, "path": {"about": "Energies here are r²SCAN's with the quicker settings, over form A, which is the lowest with the final ones. These hops can be repeated without end, and each round advances the guest by 1.38 Å along [1 0 0] on average.", "forms": {"A": {"energy, eV": 0.0, "form": "The guest is on a site of Re, 0.21 Å from its centre. Empty site: Re (2.5 Å from the guest)."}, "B": {"energy, eV": 0.11, "form": "The guest is on a site of Re, 0.12 Å from its centre. Empty site: Re (4.6 Å from the guest)."}}, "hops": [{"from": "A", "to": "B", "in which": "an atom of Re moves 2.61 Å", "top, eV": 1.72}, {"from": "B", "to": "A", "in which": "an atom of Re moves 2.61 Å", "top, eV": 1.72}, {"from": "A", "to": "A", "in which": "the guest moves 2.33 Å", "top, eV": 0.55}]}, "run_times": ["r²SCAN relaxation of the perfect supercell, in our DFT code (96 atoms): 49 s on 16 vCPUs (AMD EPYC).", "r²SCAN single points at the full cutoff, on the fine mesh with a search for lower electronic states, and on the coarse mesh, in our DFT code, 8 runs (95 to 96 atoms): 520 to 2,510 s each on 16 vCPUs (AMD EPYC, Intel Xeon).", "single points in PBEsol, RPBE, optB86b-vdW, in our DFT code, 4 runs (95 to 96 atoms): 114 to 896 s each on 8 vCPUs (AMD EPYC, Intel Xeon).", "relaxations of a reference crystal or molecule in each functional, in our DFT code, 4 runs (1 to 2 atoms): 5 to 14 s each on 8 vCPUs (AMD EPYC).", "a search for forms and paths with the learned potential PET-OMat-S 1.0, which only proposes structures (95 atoms): 173 s on 8 vCPUs (AMD EPYC).", "a stretch of the search for the lowest path, which is many r²SCAN relaxations and elastic bands, in our DFT code, 2 runs (95 atoms): 2 to 2,846 s each on 16 vCPUs (Intel Xeon).", "a search for single sites' forms with the learned potential PET-OMat-S 1.0, which only proposes structures, 2 runs (95 to 96 atoms): 44 to 129 s each on 4 vCPUs (AMD EPYC, Intel Xeon).", "r²SCAN relaxations of one site, in our DFT code, 2 runs (95 to 96 atoms): 41 to 153 s each on 8 vCPUs (AMD EPYC)."]}